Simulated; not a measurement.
{"material": "amorphous W₅₁Y₂₀Pd₁₇Al₁₂", "nominal_atomic_percent": {"Al": 12.0, "Pd": 17.0, "W": 51.0, "Y": 20.0}, "how_its_cells_were_made": "The learned potential PET-MAD-S 1.6 cooled 6 melts of about 100 atoms (starting temperature 2900 to 3200 K) at 32 to 35 K/ps, with its pressure corrected to DFT's, to 45% of their starting temperature, and then to 300 K in a few ps. VASP, in r²SCAN at one k-point, without spin, then relaxed each glass's atoms and volume at 0 K. So fast a quench leaves more disorder than a real glass has, and the composition may really crystallise or unmix.", "caution": "Some of these results are doubtful; see the notes after them.", "cell": "Number 3 of 6. One cell's values scatter about the glass's.", "atoms_in_the_cell": {"Al": 12, "Pd": 17, "W": 51, "Y": 20}, "structure": {"method": "A learned potential's quench, relaxed in r²SCAN by VASP.", "cubic_cell_side_angstrom": 12.302, "positions_angstrom": {"Al": [[10.91, 1.4, 9.81], [3.99, 10.18, 2.55], [3.61, 3.51, 3.78], [12.27, 5.86, 6.06], [7.0, 4.04, 6.54], [10.66, 8.23, 10.58], [3.49, 2.23, 11.58], [4.45, 2.78, 6.2], [2.51, 6.68, 5.22], [12.03, 3.24, 5.83], [10.85, 0.81, 4.88], [7.66, 11.59, 12.07]], "Pd": [[4.06, 0.0, 10.52], [2.43, 4.34, 6.07], [4.12, 8.09, 6.55], [1.67, 1.96, 4.69], [6.56, 1.34, 6.58], [11.93, 4.29, 8.34], [3.91, 0.61, 7.61], [8.42, 9.71, 6.75], [3.72, 7.74, 10.24], [11.65, 7.29, 8.06], [8.59, 9.89, 9.98], [3.01, 10.18, 4.88], [0.88, 8.72, 10.25], [10.15, 11.8, 11.27], [11.5, 1.51, 7.47], [5.93, 9.88, 11.33], [2.4, 0.17, 0.72]], "W": [[0.02, 6.02, 10.71], [5.42, 4.15, 12.2], [5.42, 5.17, 2.47], [9.63, 5.24, 6.74], [4.64, 7.9, 3.87], [6.35, 1.59, 11.82], [7.04, 0.7, 2.15], [9.98, 5.68, 9.54], [2.9, 6.37, 2.62], [9.84, 7.42, 5.28], [4.71, 2.27, 1.75], [5.78, 6.03, 10.51], [8.02, 4.95, 4.11], [7.23, 6.87, 6.07], [8.0, 0.08, 4.52], [3.39, 4.94, 10.65], [11.26, 9.26, 3.12], [2.95, 4.37, 1.05], [7.49, 5.56, 8.62], [5.03, 12.01, 0.85], [10.71, 4.76, 4.05], [10.72, 3.7, 11.08], [9.83, 6.79, 2.61], [8.03, 7.26, 10.75], [5.21, 5.5, 4.89], [10.54, 10.57, 5.18], [9.78, 4.1, 1.48], [8.03, 4.09, 11.2], [1.12, 4.55, 3.66], [8.26, 1.5, 10.19], [12.3, 4.95, 1.28], [9.13, 2.72, 5.76], [9.07, 3.28, 8.44], [7.27, 3.33, 1.59], [6.67, 10.42, 2.53], [11.84, 1.79, 0.46], [9.03, 7.71, 8.13], [1.76, 8.63, 2.62], [2.04, 6.69, 12.17], [12.17, 7.62, 0.9], [8.62, 9.4, 4.0], [7.6, 5.94, 0.94], [6.33, 2.82, 4.13], [9.03, 2.21, 3.27], [10.04, 6.2, 12.21], [11.62, 2.4, 2.88], [9.14, 1.72, 0.29], [7.16, 7.39, 3.28], [1.11, 3.76, 11.31], [1.76, 2.36, 1.95], [0.13, 6.93, 3.56]], "Y": [[11.25, 10.37, 8.62], [4.37, 0.46, 4.18], [2.95, 9.87, 11.94], [0.95, 11.74, 3.15], [1.9, 6.49, 8.44], [5.65, 2.88, 9.18], [9.02, 0.13, 7.37], [0.65, 8.93, 5.88], [4.64, 5.6, 7.69], [5.16, 7.75, 0.72], [6.15, 8.45, 8.72], [1.3, 0.29, 10.31], [12.16, 10.52, 0.16], [9.93, 11.8, 2.21], [3.01, 10.07, 8.43], [8.86, 9.0, 0.75], [2.1, 2.81, 8.42], [1.23, 12.22, 6.42], [5.93, 10.18, 5.64], [6.28, 11.74, 9.1]]}}, "density": {"method": "The volume that VASP's r²SCAN gave after the learned potential's quench.", "known_error": "Against 31 measured amorphous metals it was 3% high on average, and its root-mean-square error in a change was 9%.", "g_per_cm3": 11.9}, "resistivity": {"method": "Calculated by the Kubo–Greenwood formula, in r²SCAN without spin, by our plane-wave PAW DFT code, at 500 eV on a shifted 3×3×3 mesh. The formula's delta function is broadened to a half-width of 0.1 eV at 1/e of its height. The conductivity is averaged over the axes. The structure is VASP's relaxed one, with no thermal motion, so the temperature enters only by the Fermi function. Spin–orbit coupling, localisation beyond the cell, and a real sample's impurities, voids and surfaces are left out.", "known_error": "It narrowly missed our bar on 93 measured amorphous metals with under 40% of Mn, Fe and Co. It was about 10% low on average, and the root-mean-square error of the logarithm was 26% (32% among films), against 53% for one constant. By a split made afterwards, the 71 that are based on transition metals give 21% against 28%, with 83% of clearly different pairs in the right order, where our bar is 85%. All ten that measure over 300 µΩ cm came out at 0.4 to 0.7 of that. Only one of the 93 held nitrogen, and none was a boride or phosphide of an early transition metal.", "at_300_k_microohm_cm": 196.0, "at_other_broadenings_microohm_cm": {"0.05 eV": 200.0, "0.2 eV": 192.0, "0.4 eV": 179.0}, "notes_on_the_results": {"cautions": ["Among the checked alloys that were calculated at 100 to 200 µΩ cm, one constant did as well as this method (22%), so a small difference from another such alloy may not be real."]}}, "density_of_states": {"method": "Our sums over the same levels, in r²SCAN without spin, by our plane-wave PAW DFT code, each broadened by exp(−x²/s²) with s = 0.15 eV, and counting both spins.", "known_error": "It wasn't checked against measurements. A measured Sommerfeld coefficient is larger than the bare one, by the electrons' coupling to vibrations and spins.", "at_the_fermi_level_per_ev_and_atom": 0.64}, "notes_on_the_results": {"caution": ["Some or all of this alloy's cells have partly unmixed, into domains about as wide as a cell. So the values can depend on the cell's size, and needn't be a uniform glass's."]}, "run_times": ["r²SCAN ground state and Kubo–Greenwood sums in our DFT code (100 atoms): 333 s on 16 vCPUs (AMD EPYC)."]}